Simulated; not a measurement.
{"formula": "C20H44Li2N4", "space_group": "P-1", "property": "surface energy and band edges", "of": {"face": "(1 0 0)", "termination": "H (out of 3 H), with 2 H (out of 3 H) at 0.73 Å and CH at 0.98 Å beneath it as cut"}, "method": {"name": "r²SCAN+rVV10 on a slab, with HSE06 for the band edges that are marked so", "program": "dft", "known_error": "In our tests on ten faces, ionisation energies were on average 0.4 eV off in HSE06 and 0.8 in r²SCAN, and up to 1.1 and 1.7 too low (MgO), and seven faces' affinities 0.3 and 0.4 eV off on average, and up to 0.9 and 1.2; the surface energy is untested."}, "notes": ["Layers, chains or molecules can stay where the learned potential left them, with forces under the limit, so the outer atoms' moves are unsure.", "The cut isn't flat, but goes round some atoms.", "The cut breaks no bond between nearest neighbours.", "The slab is bare and stoichiometric. A learned potential (PET-OMat) chose its cut and starting positions, from which r²SCAN+rVV10 relaxed it, with its middle held. A reconstruction may have been missed.", "The remaining notes are on the crystal's structure and ground state.", "The gap in r²SCAN+rVV10 is typically 20 to 30% too narrow, by our tests."], "values": {"surface_energy_J_per_m2": 0.09, "ionisation_energy_eV": 3.56, "electron_affinity_eV": 0.17, "ionisation_energy_hse06_eV": 4.1, "electron_affinity_hse06_eV": -0.24, "tensile_surface_stress_averaged_over_directions_N_per_m": 0.0, "outer_atoms_move_out_from_slab_middle_A": {"H": 0.01}}, "structure": {"cell": {"a": 7.674, "b": 8.805, "c": 9.04, "alpha": 108.26, "beta": 111.68, "gamma": 91.66}, "sites": [["Li", "2i", 0.0519, 0.3752, 0.0087], ["C", "2i", 0.0004, 0.4388, 0.6948], ["C", "2i", 0.043, 0.2803, 0.5921], ["C", "2i", 0.0923, 0.0109, 0.9886], ["C", "2i", 0.1399, 0.8369, 0.5296], ["C", "2i", 0.1853, 0.5558, 0.8068], ["C", "2i", 0.2572, 0.2382, 0.2498], ["C", "2i", 0.2627, 0.8544, 0.4348], ["C", "2i", 0.2862, 0.6871, 0.3296], ["C", "2i", 0.3513, 0.191, 0.0186], ["C", "2i", 0.4223, 0.709, 0.2486], ["N", "2i", 0.1058, 0.5856, 0.2078], ["N", "2i", 0.1878, 0.1803, 0.0639], ["H", "2i", 0.0647, 0.9706, 0.8536], ["H", "2i", 0.0854, 0.5089, 0.4011], ["H", "2i", 0.1257, 0.3059, 0.5241], ["H", "2i", 0.1324, 0.2267, 0.6822], ["H", "2i", 0.1105, 0.9549, 0.5938], ["H", "2i", 0.1389, 0.2401, 0.2889], ["H", "2i", 0.1625, 0.6755, 0.8745], ["H", "2i", 0.1884, 0.9346, 0.0448], ["H", "2i", 0.1958, 0.9189, 0.3473], ["H", "2i", 0.2186, 0.7887, 0.6291], ["H", "2i", 0.2614, 0.5736, 0.7309], ["H", "2i", 0.2784, 0.5091, 0.9014], ["H", "2i", 0.3062, 0.1407, 0.8811], ["H", "2i", 0.3332, 0.362, 0.3018], ["H", "2i", 0.3532, 0.1608, 0.3032], ["H", "2i", 0.359, 0.6293, 0.425], ["H", "2i", 0.3651, 0.7728, 0.1592], ["H", "2i", 0.4018, 0.9268, 0.5244], ["H", "2i", 0.4165, 0.3176, 0.0637], ["H", "2i", 0.4494, 0.5925, 0.1792], ["H", "2i", 0.4605, 0.1249, 0.077], ["H", "2i", 0.4412, 0.2201, 0.6548]], "relaxed_in": "r²SCAN+rVV10", "starting_structure": "a measured one from the Crystallography Open Database", "slab": {"atoms": 210, "thickness_A": 21.1, "surface_cell": {"a": 8.81, "b": 9.04, "gamma": 108.3}}}, "ground_state": {"method": "r²SCAN+rVV10", "program": "dft", "energy_above_hull_meV_per_atom": 102, "magnetic_order": "none"}, "notes_on_the_results": {"notes": ["The remaining notes are on the crystal's structure and ground state.", "Its volume ends 6% smaller than in the measured structure from which it began. The calculation leaves out thermal and zero-point expansion."]}, "run_times": {"this_property": ["The learned potential PET-OMat, first guess at the structure, which DFT may not use (70 atoms): 30 s on 4 vCPUs (AMD EPYC).", "The learned potential PET-OMat, screening and relaxations of candidate slabs, 6 runs: from 11 s (at most 128 atoms) to 16 min (at most 200 atoms, 7 faces) on 16 vCPUs, summing to 31 min.", "r²SCAN+rVV10 relaxation in a fixed cell, 6 runs (cell with vacuum): from 27 s (140 atoms, 4 k-points, 7 steps) to 1.7 min (210 atoms, 4 k-points, 9 steps) on 16 vCPUs (Intel Xeon), summing to 7.0 min.", "r²SCAN+rVV10 single point, 12 runs: from 13 s (70 atoms, 36 k-points) to 64 s (210 atoms, 9 k-points, cell with vacuum) on 16 vCPUs, summing to 6.0 min.", "r²SCAN+rVV10 single point with band energies, 5 runs: from 4 s (70 atoms, 12 k-points, bands at 1 k-point) to 2.8 min (210 atoms, 9 k-points, bands at 20 k-points, cell with vacuum) on 16 vCPUs, summing to 6.1 min.", "HSE06 single point with band energies (70 atoms, 12 k-points, bands at 4 k-points): 38 s on 16 vCPUs (Intel Xeon).", "HSE06 single point, 3 runs (140 atoms, 4 k-points, cell with vacuum): 50 s to 2.6 min each on 16 vCPUs, summing to 6.0 min.", "Together these used 15 vCPU-hours.", "These runs were for 3 cuts of its faces together."]}}